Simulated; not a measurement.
{"material": "amorphous Nb₀.₈Si₀.₂O₂.₄ on GaP", "family": "amorphous insulators on silicon, germanium and other cubic channels", "design": {"channel": "GaP", "host": "Nb", "guest": "Si", "share": 0.2, "nitrogen": 0}, "what": "one cell of amorphous Nb₀.₈Si₀.₂O₂.₄", "formula": "Nb24O72Si6", "method": "Quenched from the melt with the learned potential PET-MAD, which also gave the vibrations, and relaxed with its cell in r²SCAN (our DFT code). The gap with vibrations is from one snapshot, so its difference from the gap at rest is noisy. A gap is at Γ. It passes over one filled level for every 20 anions, and up to as many empty ones that are spread over fewer than ten atoms. Our DFT code is version 0.2.0, and VASP is version 6.6.1, in our patched build r10. PET-MAD gives forces in two ways, as the gradient of its energy and by a quicker direct prediction, which needn't agree with it. This cell was quenched with the gradient, and the glasses in the method's own check against measurements with the direct forces. The optical permittivity is from r²SCAN in VASP.", "check_against_measurements": {"summary": "This method failed its check, against internal photoemission from one group on 12 channels and photoemission from seven groups on silicon. Between channels, a change in the insulator's conduction edge over the channel's valence edge was 0.68 eV off (root mean square), where 0.5 was allowed and predicting no change gives 0.70. A change of insulator was 0.69 eV off for electrons, against 0.64, and 0.87 for holes, against 0.92. Without silica, both were about twice as far off as predicting no change. Against internal photoemission, the conduction edges of insulators other than silica lay 0.5 eV too low on silicon, on average, and 0.5 eV too high on germanium. Barriers for holes were 0.7 eV too high on average, and Al₂O₃'s and HfO₂'s on silicon 0.9 to 2.3 eV too high. Nine of the alloy channels weren't compared, SiGe among them. The channel's gap, which the barrier for electrons subtracts, is unchecked, as are the density, the permittivity and the bonds.", "properties": {}}, "caveats": ["By our own rule, a cell is partly crystallised if its cations' strongest Bragg peak is over half a perfect crystal's. Glassy ones have 0.15 to 0.4 of it, and some lie between.", "The hybrid's gaps of these glasses can miss those of real films by about 2 eV either way. Silica's is 9.9 eV against a measured 8.9 (Afanas'ev and Stesmans, 2000)."], "quench_ps": 14.1, "partly_crystallised": false, "density_g_cm3": 3.378, "optical_permittivity_zz": 3.47, "gap_ev": {"r2scan": 3.616, "hse06": 4.657, "dielectric_dependent_pbe0": 5.778, "dielectric_dependent_pbe0_with_vibrations": 5.463}, "cations": {"Nb": {"anions_around": 5.167, "median_bond_angstrom": 1.928}, "Si": {"anions_around": 4.0, "median_bond_angstrom": 1.623}}, "largest_force_left_ev_angstrom": 0.029, "structure_from_learned_potential": {"lattice_angstrom": [[12.021, 0.0, 0.0], [0.0, 12.021, 0.0], [0.0, 0.0, 12.021]], "sites_fractional": [["O", 0.1177, 0.3261, 0.0837], ["O", 0.3047, 0.2074, 0.5867], ["O", 0.3306, 0.2498, 0.1296], ["O", 0.7702, 0.1491, 0.6593], ["Si", 0.54, 0.7613, 0.1279], ["O", 0.1095, 0.5201, 0.9328], ["O", 0.5409, 0.8304, 0.5501], ["O", 0.3626, 0.0433, 0.1846], ["O", 0.2285, 0.6538, 0.5118], ["Si", 0.3376, 0.425, 0.7997], ["Nb", 0.5226, 0.0545, 0.8784], ["Nb", 0.9118, 0.1555, 0.5667], ["O", 0.7952, 0.2461, 0.1484], ["O", 0.212, 0.8909, 0.1667], ["Nb", 0.1954, 0.2724, 0.4872], ["O", 0.1812, 0.2634, 0.3355], ["O", 0.4712, 0.122, 0.0121], ["Nb", 0.5323, 0.5346, 0.315], ["O", 0.004, 0.9843, 0.9071], ["O", 0.3974, 0.5105, 0.8847], ["O", 0.6282, 0.6311, 0.4227], ["O", 0.53, 0.6582, 0.2131], ["O", 0.3729, 0.9412, 0.5824], ["O", 0.5364, 0.2309, 0.5514], ["Nb", 0.8854, 0.8666, 0.6493], ["O", 0.5983, 0.9707, 0.7113], ["Nb", 0.0968, 0.3489, 0.9269], ["Nb", 0.249, 0.6104, 0.346], ["O", 0.8512, 0.863, 0.8042], ["O", 0.377, 0.2928, 0.3839], ["O", 0.4578, 0.7343, 0.7446], ["O", 0.1839, 0.4188, 0.5223], ["O", 0.2901, 0.4976, 0.6968], ["O", 0.6793, 0.0607, 0.9026], ["Si", 0.4245, 0.151, 0.1367], ["Nb", 0.4517, 0.9325, 0.4423], ["O", 0.9786, 0.8473, 0.2131], ["Nb", 0.8146, 0.1513, 0.2664], ["Nb", 0.5441, 0.2381, 0.3831], ["Si", 0.9318, 0.8698, 0.9133], ["O", 0.4681, 0.9107, 0.8703], ["O", 0.3409, 0.8924, 0.3394], ["Nb", 0.8065, 0.5327, 0.1505], ["O", 0.8683, 0.1147, 0.4335], ["O", 0.4092, 0.0705, 0.7505], ["Si", 0.9877, 0.1157, 0.9287], ["Nb", 0.1126, 0.7707, 0.2027], ["Nb", 0.4439, 0.6609, 0.8789], ["Nb", 0.6665, 0.7776, 0.44], ["O", 0.014, 0.5401, 0.5804], ["O", 0.8009, 0.0043, 0.2157], ["O", 0.4336, 0.4409, 0.2235], ["O", 0.9433, 0.3513, 0.9719], ["O", 0.5693, 0.1876, 0.7833], ["O", 0.0376, 0.3939, 0.7628], ["O", 0.7626, 0.5269, 0.9961], ["O", 0.595, 0.5669, 0.8285], ["O", 0.5147, 0.1969, 0.2263], ["O", 0.5712, 0.8692, 0.353], ["O", 0.427, 0.3423, 0.7428], ["O", 0.5724, 0.3911, 0.3853], ["O", 0.9932, 0.778, 0.6232], ["Nb", 0.9657, 0.2904, 0.1281], ["Nb", 0.1713, 0.5677, 0.6204], ["O", 0.8592, 0.8619, 0.0249], ["Si", 0.3392, 0.9132, 0.2042], ["O", 0.2179, 0.4747, 0.2749], ["O", 0.847, 0.6754, 0.1674], ["O", 0.1424, 0.6506, 0.749], ["O", 0.7187, 0.3365, 0.8349], ["O", 0.4849, 0.0764, 0.4185], ["O", 0.1103, 0.6876, 0.0759], ["O", 0.779, 0.8035, 0.3335], ["O", 0.8242, 0.5317, 0.7439], ["O", 0.0887, 0.1941, 0.8838], ["O", 0.9243, 0.4386, 0.1874], ["O", 0.9457, 0.0143, 0.6263], ["O", 0.6865, 0.5022, 0.2338], ["O", 0.2469, 0.3546, 0.8661], ["O", 0.2948, 0.7049, 0.9172], ["Nb", 0.7327, 0.1768, 0.8043], ["Nb", 0.4744, 0.8931, 0.6964], ["O", 0.6917, 0.196, 0.357], ["O", 0.6619, 0.8186, 0.1341], ["O", 0.1, 0.6786, 0.3299], ["O", 0.0204, 0.7691, 0.8979], ["Nb", 0.8149, 0.8465, 0.1801], ["O", 0.8812, 0.3227, 0.5902], ["Nb", 0.7197, 0.4906, 0.8532], ["Nb", 0.9344, 0.4431, 0.668], ["O", 0.4385, 0.8486, 0.1408], ["Nb", 0.1388, 0.6663, 0.9133], ["O", 0.5249, 0.7077, 0.0019], ["O", 0.9717, 0.1422, 0.0587], ["O", 0.065, 0.2045, 0.5435], ["O", 0.4034, 0.5767, 0.3938], ["Nb", 0.3104, 0.3453, 0.2534], ["O", 0.962, 0.2122, 0.268], ["O", 0.7646, 0.8166, 0.5616], ["O", 0.8783, 0.1556, 0.8579], ["Nb", 0.4403, 0.2066, 0.6679], ["O", 0.2839, 0.6991, 0.2334]]}, "structure_after_r2scan": {"lattice_angstrom": [[12.114, -0.049, 0.284], [-0.049, 11.973, 0.003], [0.284, 0.003, 12.038]], "sites_fractional": [["O", 0.1153, 0.3264, 0.0687], ["O", 0.3069, 0.2013, 0.5998], ["O", 0.3249, 0.2481, 0.1358], ["O", 0.7758, 0.1554, 0.6606], ["Si", 0.5388, 0.7614, 0.1299], ["O", 0.0983, 0.5243, 0.9298], ["O", 0.5416, 0.8319, 0.5545], ["O", 0.363, 0.044, 0.2029], ["O", 0.2309, 0.6572, 0.506], ["Si", 0.341, 0.4315, 0.7889], ["Nb", 0.5233, 0.052, 0.887], ["Nb", 0.9165, 0.1557, 0.5601], ["O", 0.7941, 0.2435, 0.1486], ["O", 0.2145, 0.8948, 0.1788], ["Nb", 0.2059, 0.268, 0.4925], ["O", 0.1837, 0.2682, 0.3421], ["O", 0.4715, 0.1201, 0.023], ["Nb", 0.5355, 0.5364, 0.3206], ["O", 0.0031, 0.986, 0.8984], ["O", 0.3946, 0.5105, 0.8821], ["O", 0.6254, 0.6282, 0.4262], ["O", 0.5316, 0.6594, 0.2175], ["O", 0.3747, 0.9407, 0.5916], ["O", 0.5363, 0.2208, 0.5565], ["Nb", 0.8825, 0.8631, 0.6457], ["O", 0.6003, 0.9727, 0.7105], ["Nb", 0.0901, 0.3518, 0.9138], ["Nb", 0.2525, 0.6142, 0.338], ["O", 0.8517, 0.8616, 0.8027], ["O", 0.3713, 0.2917, 0.4019], ["O", 0.464, 0.7342, 0.7482], ["O", 0.1888, 0.4115, 0.5366], ["O", 0.3089, 0.5087, 0.6854], ["O", 0.6766, 0.057, 0.9045], ["Si", 0.4198, 0.1519, 0.1461], ["Nb", 0.4512, 0.9285, 0.4475], ["O", 0.9755, 0.8436, 0.2089], ["Nb", 0.8127, 0.1505, 0.265], ["Nb", 0.5401, 0.2379, 0.3912], ["Si", 0.932, 0.8705, 0.9071], ["O", 0.4729, 0.9062, 0.8782], ["O", 0.3415, 0.8824, 0.3495], ["Nb", 0.8042, 0.5303, 0.1429], ["O", 0.8667, 0.1191, 0.43], ["O", 0.4097, 0.0637, 0.7629], ["Si", 0.983, 0.1171, 0.9232], ["Nb", 0.1111, 0.7751, 0.2023], ["Nb", 0.4426, 0.6619, 0.8823], ["Nb", 0.666, 0.776, 0.4438], ["O", 0.0256, 0.5443, 0.5756], ["O", 0.7996, 0.0021, 0.2147], ["O", 0.4412, 0.4373, 0.2303], ["O", 0.9392, 0.3497, 0.97], ["O", 0.5688, 0.1839, 0.7898], ["O", 0.0277, 0.3989, 0.7587], ["O", 0.7661, 0.5268, 0.9891], ["O", 0.5953, 0.5685, 0.8327], ["O", 0.5009, 0.2088, 0.2348], ["O", 0.5724, 0.8667, 0.3574], ["O", 0.4305, 0.3407, 0.7435], ["O", 0.568, 0.3914, 0.3947], ["O", 0.992, 0.7774, 0.6187], ["Nb", 0.9682, 0.2916, 0.1235], ["Nb", 0.1813, 0.5687, 0.6177], ["O", 0.86, 0.8638, 0.0223], ["Si", 0.3406, 0.9118, 0.2161], ["O", 0.226, 0.4728, 0.2762], ["O", 0.8417, 0.674, 0.1607], ["O", 0.1499, 0.6524, 0.7456], ["O", 0.7181, 0.3377, 0.8333], ["O", 0.4802, 0.0733, 0.418], ["O", 0.114, 0.6951, 0.073], ["O", 0.7763, 0.8006, 0.3315], ["O", 0.8219, 0.5336, 0.7325], ["O", 0.0826, 0.1965, 0.8713], ["O", 0.9207, 0.439, 0.1808], ["O", 0.9396, 0.0107, 0.6166], ["O", 0.6822, 0.4984, 0.2285], ["O", 0.2377, 0.3647, 0.8445], ["O", 0.2932, 0.706, 0.9149], ["Nb", 0.7313, 0.1779, 0.8052], ["Nb", 0.4762, 0.8957, 0.7028], ["O", 0.6853, 0.1934, 0.3556], ["O", 0.661, 0.8184, 0.1327], ["O", 0.104, 0.6825, 0.3289], ["O", 0.0192, 0.7688, 0.8938], ["Nb", 0.8114, 0.8451, 0.1763], ["O", 0.8921, 0.324, 0.5793], ["Nb", 0.7194, 0.4932, 0.8488], ["Nb", 0.9366, 0.4475, 0.657], ["O", 0.442, 0.8531, 0.1473], ["Nb", 0.1372, 0.6687, 0.9101], ["O", 0.5188, 0.706, 0.007], ["O", 0.9714, 0.1418, 0.0545], ["O", 0.0726, 0.1947, 0.5419], ["O", 0.4013, 0.5815, 0.391], ["Nb", 0.319, 0.3432, 0.2621], ["O", 0.9587, 0.2151, 0.2633], ["O", 0.7642, 0.8091, 0.5611], ["O", 0.8722, 0.1549, 0.8607], ["Nb", 0.4375, 0.2001, 0.6758], ["O", 0.2894, 0.6969, 0.221]]}, "run_times": ["r²SCAN and HSE06 on the channel's crystal in our DFT code (8 atoms): 15 s on 16 vCPUs (AMD EPYC).", "melt and quench of the insulator on the channel with PET-MAD, 10 runs (219 atoms): 562 to 2,182 s each on 16 vCPUs (AMD EPYC, Intel Xeon).", "r²SCAN relaxation of the stack in our DFT code, 10 runs (219 atoms): 243 to 984 s each on 16 vCPUs (AMD EPYC, Intel Xeon).", "melt, quench and vibrations of the glass with PET-MAD, on its energy's gradient, 6 runs (102 atoms): 3,851 to 4,042 s each on 4 vCPUs (AMD EPYC).", "r²SCAN relaxation of the glass in our DFT code, 6 runs (102 atoms): 176 to 1,251 s each on 16 vCPUs (AMD EPYC, Intel Xeon).", "levels of the glass in our DFT code, once with HSE06 and twice with dielectric-dependent PBE0, 6 runs (102 atoms): 224 to 452 s each on 16 vCPUs (AMD EPYC, Intel Xeon)."]}